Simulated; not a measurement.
{"formula": "MnAu2", "space_group": "Cmcm", "property": "electric field gradients and quadrupole couplings", "method": {"name": "r²SCAN", "program": "dft", "known_error": "These runs use the DFT code's usual PAW data, as the ground state did."}, "notes": ["The gradients are for atoms at rest. Vzz is the tensor's principal value of largest size. A coupling is the size of eQVzz/h, for the isotope's tabulated quadrupole moment Q (Stone, IAEA, INDC(NDS)-0833, 2021). A site's number counts its element's sites in the structure's order.", "Spin–orbit coupling is left out, which can move the gradients at and beside Au. In our tests it moved some heavy elements' by next to nothing, and Bi's in Bi₂Se₃ by over half.", "The gradients are those of the magnetic state, whose order, uneven filling of the orbitals or slight distortion can give a site a gradient or an asymmetry that the structure's symmetry forbids. Where it makes a site's atoms differ, the largest is given. An NQR line leaves out the hyperfine field of that order, which would split it.", "The remaining notes are on the crystal's structure and ground state.", "r²SCAN can give a metal moments that are too large, or that the real one lacks, and can choose the wrong order.", "r²SCAN's large moments on Mn made several metals' volumes over 5% too large in our tests."], "caution": "Some of these results are doubtful; see the notes after them.", "values": {"sites": {"Mn": {"Vzz_1e21_V_per_m2": 0.77, "asymmetry": 0.87, "isotope": "55Mn", "quadrupole_coupling_size_MHz": 6.16, "highest_NQR_line_MHz": 1.66}, "Au1": {"Vzz_1e21_V_per_m2": 8.57, "asymmetry": 0.87, "Vzz_axis": "along a", "isotope": "197Au", "quadrupole_coupling_size_MHz": 113, "highest_NQR_line_MHz": 63.5}, "Au2": {"Vzz_1e21_V_per_m2": 4.23, "asymmetry": 0.66, "Vzz_axis": "at 44° to its shortest bond (to Mn)", "isotope": "197Au", "quadrupole_coupling_size_MHz": 55.9, "highest_NQR_line_MHz": 29.9}}}, "structure": {"cell": {"a": 3.779, "b": 12.624, "c": 4.233}, "sites": [["Mn", "4c", 0, 0.0893, 0.25], ["Au", "4c", 0, 0.4253, 0.25], ["Au", "4c", 0, 0.752, 0.25]], "relaxed_in": "r²SCAN", "starting_structure": "a calculated one from the Alexandria database"}, "ground_state": {"method": "r²SCAN", "program": "dft", "energy_above_hull_meV_per_atom": 31, "magnetic_order": "antiferromagnetic"}, "notes_on_the_results": {"notes": ["By Löwdin's projections in the DFT code, Au1's d orbitals hold 9.72 electrons, and dxy + dx²−y² − (dxz + dyz)/2 − dz² is +0.01, with z along the axis of Vzz; Au2's d orbitals hold 9.74 electrons, and dxy + dx²−y² − (dxz + dyz)/2 − dz² is 0.00, with z along the axis of Vzz. These counts move charge from anions to cations, so they compare only between sites with like neighbours, and to about 0.03 electron. A positive imbalance makes Vzz more positive, but uneven p orbitals, which aren't counted, often outweigh it.", "The gradient at Au1 and Au2 is less sure than the known error says. Those of linear gold(I) were 11 to 38% too small, and those of square-planar gold(III) up to 1.9 mm/s off, most of all where the measured one is near zero.", "At Mn, a coarser mesh of k-points may change the gradient by up to a quarter, or by 0.04 × 10²¹ V/m² where it is small.", "Where the asymmetry is near 1, Vzz's sign and axis say little.", "The remaining notes are on the crystal's structure and ground state.", "The crystal's relaxation moved far from the starting structure.", "The crystal lies 31 meV per atom above another structure of this formula, one from the Materials Project in space group I4/mmm.", "In its magnetic order, a distortion strains the crystal by up to 1.9% and shifts atoms by up to 0.01 Å, which is averaged out in the structure that is given."]}, "run_times": {"this_property": ["r²SCAN single point with electric field gradients (12 atoms, 1,080 k-points, spin-polarised): 3.6 min on 16 vCPUs (Intel Xeon).", "r²SCAN single point with electric field gradients on a coarser k-mesh as a check (12 atoms, 432 k-points, spin-polarised): 47 s on 16 vCPUs (Intel Xeon).", "r²SCAN single point (12 atoms, 432 k-points, spin-polarised): 44 s on 16 vCPUs (Intel Xeon).", "Together these used 82 vCPU-minutes."]}}